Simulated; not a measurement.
{"property": "core-level binding energies and their shifts (XPS)", "surface": "amorphous Al₂O₃ with 7.2 OH per nm²", "species": "SiI4 (silicon tetraiodide), after a reaction on the surface. It is split into I3Si (bonded to the surface's O) and I (with no bond to the surface). Within the adsorbate 1 I–Si bond opened.", "structure_from": "r²SCAN+rVV10 in our DFT code relaxed it, after a search with a learned potential. That search was for the whole adsorbate and met this product on the way, so other products may lie lower, and the barrier to it wasn't calculated. In that functional it lies at -1.75 eV from the clean slab and the free adsorbate.", "series": ["Core levels of the products of the adsorption of the compounds SiX4 on amorphous Al₂O₃ with 7.2 OH per nm², changing the ligands", "Core levels of the products of the adsorption of the compounds MI4 on amorphous Al₂O₃ with 7.2 OH per nm², changing the central atom M", "Core levels of the products of the adsorption of SiI4 on hydroxylated amorphous oxides, changing the oxide"], "slab": "The slab was cut from a glass that the learned potential PET-MAD-S 1.6 quenched from the melt, and that r²SCAN+rVV10 relaxed to zero stress. Its lower part is held, and carries three split water molecules. That potential placed the water, and annealed the slab, and r²SCAN+rVV10 then chose among several forms. Here its cell has 36 Al, 61 O, 14 H, Si and 4 I in all, on 1.11 nm², which makes 0.90 of the added species per nm². This is one patch of 1.1 nm² of one glass, whose sites differ from each other and from other patches'. The clean face is metastable, as a rearranged form of a slab of 111 atoms lies about 1.0 eV lower in r²SCAN+rVV10.", "definition": "A binding energy is the energy that takes one electron out of that atom's core shell, with the other electrons relaxed and the nuclei held, as in the main line of an X-ray photoelectron spectrum (XPS). It counts from the clean face's vacuum level, with the substrate's own lines held where they are on the clean face, as spectra are aligned in practice. A measured spectrum counts from the sample's Fermi level, and so lies several eV lower, so it's the distances between the lines here, the substrate's included, that compare with one. A shift is this line less the other, so that a positive one is a higher binding energy. Its initial-state part is the change in the depth of the shell's Kohn–Sham level without a hole, and its final-state part is the rest, which is negative where the hole is better screened. Satellites, multiplets and vibrations are left out.", "method": "Plane-wave PAW DFT in VASP 6.6.1, in r²SCAN, HSE06 and PBEsol, all on that one structure, with a cutoff of 450 eV, real-space projectors, Gaussian smearing of 0.05 eV, the Γ point, and the Coulomb kernel cut off across the vacuum. The PAW files are Al_GW, O, H, Si_GW and I. Each energy is the difference of two self-consistent total energies, with and without the hole (ΔSCF). The hole is spherical and has no spin, and the rest of the core is frozen. The runs have no spin. The electron leaves the slab. Our own classical correction turns the thin slab, with a hole in every cell, into a thick solid with one hole. It treats the hole as a charge in a layered dielectric (after Komsa and Pasquarello, Phys. Rev. Lett. 110, 095505, 2013), whose permittivity is the slab's own answer to a field in r²SCAN. With a hole the bands' fillings are held, with few or no empty bands, so VASP's warnings of too few bands and of their order are expected. The energy is minimised until a step gains under 3 meV, or for at most 16 steps (twice, if those still gain over 30), in PBEsol from the ground state's orbitals, and then in each other functional from the last one's. That aims at the state which grows out of the ground state, though where the hole pulls an empty level down, electrons can drift into it. Charges are Bader's, from critic2, and count the hole's own. They're only a rough guide to a shift, since a hole makes its atom's basin swell, and the border between two atoms of one element moves easily. So a species' gain of Bader electrons overstates what the hole draws from the slab, most of all where its atom is bonded to the surface. A bond here is a distance within about 0.4 Å of the sum of two covalent radii.", "scale": "The calculation gives only differences, so each functional is made to match one measured line of each element, which no shift depends on: Si 2p3/2 at 107.1 eV in SiH4 gas (our estimate from the 107.3 eV that Ozaki et al., 2016 give for Si 2p, which we take for the doublet's centre); I 3d5/2 at 627.56 eV in HI gas (as given by Beach, 1985); O 1s at 539.9 eV in H2O gas (as given by Ozaki et al., 2016); Al 2p3/2 at 72.7 eV from the Fermi level in aluminium (as given by Preobrajenski et al., 2021), with HSE06 made to match r²SCAN on AlCl3 gas instead. ", "known_errors": "Our lab check was on OH, water and small molecules on oxides, half of them on TiO₂. r²SCAN missed 14 measured shifts between two lines of one element in one sample by 0.30 eV on average, or 11% of their mean size (HSE06 by 0.31 eV and PBEsol by 0.29 eV), and by 1.1 at most, and had the right sign in 14 of the 14 of 0.2 eV or more. It missed 4 distances between lines of unlike elements by 0.34 eV on average, or 0.16% (HSE06 by 0.26 eV and PBEsol by 0.53 eV), and by 0.5 at most. That met our own marks. It had no case like this one, with such a species on this sort of substrate, so these values' errors may be larger. The scale of Al is set in a metallic crystal, and carries over to other materials less well. On such scales r²SCAN's binding energies of gases were off from measurements by -0.1 to +0.1 eV for Sn, -1.2 to -0.3 eV for Ti, -1.1 to -0.3 eV for Cr, +0.3 to +0.4 eV for Fe and +0.2 to +0.9 eV for Co (at most 0.3%), and no other element was tested. A distance between such a line and another element's has that error too, and shifts between like compounds should be surer. On the molecules by which we chose the PAW files, r²SCAN's shifts differed on average from those of all-electron PySCF, whose whole core relaxes, by 0.18 eV for Si (7%; 6 molecules; 0.11 eV in the final-state part alone), 0.05 eV for I (1%; 3 molecules; 0.32 eV in the final-state part alone), 0.03 eV for O (2%; 8 molecules; 0.05 eV in the final-state part alone) and 0.15 eV for Al (6%; 6 molecules; 0.09 eV in the final-state part alone). In tests on a few insulators and semiconductors, a line moved by 0.03 eV on average and 0.16 at most with the holes twice as far apart, at the same coverage (21 holes, in PBEsol); by 0.03 eV on average and 0.10 at most with a thicker slab (9 holes, in PBEsol); by 0.01 eV on average and 0.08 at most with a finer k-mesh (15 holes, in PBEsol); by 0.03 eV on average and 0.13 at most with a cutoff of 600 eV and exact projectors (9 holes, in r²SCAN). Between our thin slabs of one compound, the distance of the substrate's own lines from each other varies by up to about 0.4 eV (0.7 in SrTiO₃). No shift of a surface species from a free molecule was checked against measurements, and such a one also has the error of the face's vacuum level. The lines are for this coverage, and include the field of the species in the other cells. In three PBEsol tests outside metals, a quarter of the coverage moved a line by 0.14 to 0.37 eV, or 14 to 27% of the species' change to the vacuum level. A line also depends on its structure: bonds 0.02 Å shorter moved one molecule's Hf 4f by 0.22 eV.", "substrate": {"about": "Its own lines are of a hole on one atom near the clean slab's middle, which is only 5 Å under its outermost atoms, moved by their initial-state shifts to the mean of that element's atoms there.", "binding_energy_eV": {"Al 2p3/2": {"r²SCAN": 79.2, "HSE06": 79.16, "PBEsol": 78.93}, "O 1s": {"r²SCAN": 536.03, "HSE06": 535.99, "PBEsol": 536.04}}, "standard_deviation_of_those_atoms'_levels_in_r²SCAN_eV": {"Al": 0.38, "O": 0.44}, "electronic_permittivity_in_the_slab's_middle_in_r²SCAN": 2.8, "change_of_the_vacuum_level_from_the_clean_face's_in_r²SCAN_eV": 0.6}, "lines": [{"line": "Si 2p3/2", "atom": "Si1", "which_is": "Si in I3Si, bonded to 3 I, and to O of the surface", "atoms_like_it_with_itself": 1, "bond_lengths_ang": {"I": [2.41, 2.43, 2.45], "surface O": [1.68]}, "height_over_the_clean_face's_outermost_heavy_atom_ang": 0.9, "binding_energy_eV": {"r²SCAN": 107.83, "HSE06": 107.94, "PBEsol": 107.65}, "shifts": [{"from": "free SiI4's Si bonded to 4 I", "eV": {"r²SCAN": -0.97, "HSE06": -0.96, "PBEsol": -1.06}, "initial-state_part_in_r²SCAN_eV": -0.43, "final-state_part_in_r²SCAN_eV": -0.54}], "in_r²SCAN": {"bader_charge_without_and_with_the_hole_e": [2.26, 1.03], "species'_gain_of_bader_electrons_with_the_hole": 0.25, "correction_for_the_hole's_images_already_included_eV": 3.13}}, {"line": "I 3d5/2", "atom": "I2", "which_is": "I in I3Si, bonded to Si", "atoms_like_it_with_itself": 3, "bond_lengths_ang": {"Si": [2.41]}, "height_over_the_clean_face's_outermost_heavy_atom_ang": 0.5, "binding_energy_eV": {"r²SCAN": 625.34, "HSE06": 625.36, "PBEsol": 625.3}, "shifts": [{"from": "free SiI4's I bonded to Si", "eV": {"r²SCAN": -1.17, "HSE06": -1.17, "PBEsol": -1.21}, "initial-state_part_in_r²SCAN_eV": -0.46, "final-state_part_in_r²SCAN_eV": -0.71}], "in_r²SCAN": {"bader_charge_without_and_with_the_hole_e": [-0.4, 0.14], "species'_gain_of_bader_electrons_with_the_hole": 0.12, "range_of_the_like_atoms'_initial-state_shifts_from_this_one_eV": [-0.09, 0.06], "correction_for_the_hole's_images_already_included_eV": 3.09}}, {"line": "I 3d5/2", "atom": "I3", "which_is": "I (which has no bond to the surface)", "atoms_like_it_with_itself": 1, "hydrogen_bonds": ["accepted from O, 2.31 Å from the H", "accepted from O, 2.77 Å from the H", "accepted from O, 2.31 Å from the H"], "height_over_the_clean_face's_outermost_heavy_atom_ang": 0.6, "binding_energy_eV": {"r²SCAN": 623.63, "HSE06": 623.59, "PBEsol": 623.7}, "shifts": [{"from": "free SiI4's I bonded to Si", "eV": {"r²SCAN": -2.89, "HSE06": -2.94, "PBEsol": -2.81}, "initial-state_part_in_r²SCAN_eV": -2.21, "final-state_part_in_r²SCAN_eV": -0.68}], "in_r²SCAN": {"bader_charge_without_and_with_the_hole_e": [-0.67, 0.09], "species'_gain_of_bader_electrons_with_the_hole": 0.19, "correction_for_the_hole's_images_already_included_eV": 3.04}}, {"line": "O 1s", "atom": "O4", "which_is": "surface O bonded to H and Al, and to Si of the species", "atoms_like_it_with_itself": 1, "bond_lengths_ang": {"H": [1.02], "Al": [2.09], "species Si": [1.68]}, "hydrogen_bonds": ["donated to I, 2.31 Å from the H"], "height_over_the_clean_face's_outermost_heavy_atom_ang": -0.3, "binding_energy_eV": {"r²SCAN": 538.05, "HSE06": 538.02, "PBEsol": 537.96}, "shifts": [{"from": "the substrate's own line", "eV": {"r²SCAN": 2.02, "HSE06": 2.03, "PBEsol": 1.92}, "initial-state_part_in_r²SCAN_eV": 2.14, "final-state_part_in_r²SCAN_eV": -0.12}], "in_r²SCAN": {"bader_charge_without_and_with_the_hole_e": [-1.57, -0.96], "correction_for_the_hole's_images_already_included_eV": 3.04}}], "agreement_of_the_functionals": {"shifts_whose_sign_they_agree_on": 4, "shifts_whose_sign_they_disagree_on": 0, "their_mean_span": "0.09 eV, or 5% of the shifts' mean size"}, "clean_face's_top_atoms'_binding_energies_in_r²SCAN_eV": ["O bonded to H and 2 Al, 1.3 Å deep: 537.32", "O bonded to H and 2 Al, 2.4 Å deep: 537.54", "O bonded to H and Al, 0.0 Å deep: 536.31", "O bonded to H and Al, 0.5 Å deep: 537.19", "O bonded to H and 3 Al, 2.9 Å deep: 537.35", "O bonded to 3 Al, 2.8 Å deep: 535.97", "O bonded to 3 Al, 2.8 Å deep: 536.76", "O bonded to 2 Al, 2.5 Å deep: 535.84"], "structure": {"about": "In Å, with z along the outward normal. The atoms with lines are numbered, and the rest of the species and the slab's nearest atoms follow.", "cell_ang": [[10.363, 0.0, 0.0], [-0.074, 10.699, 0.0], [0.0, 0.0, 25.0]], "atoms": ["Si1 0.00 0.00 0.00", "I2 -1.50 -1.84 -0.41", "I3 1.26 4.04 -0.25", "O4 -0.11 1.16 -1.21", "I -0.59 1.10 2.09", "I 2.34 -0.73 0.12", "H 0.29 2.03 -0.86", "Al -0.34 1.16 -3.29", "H 0.67 3.15 -2.30", "H -2.41 1.23 -2.06", "O 0.62 2.74 -3.21", "O -2.15 0.90 -2.93", "O 0.32 -0.56 -3.29", "H 3.57 5.22 -1.22", "O -3.34 -4.41 -0.94", "O -2.64 -1.64 -3.66", "Al -0.91 -1.81 -3.84", "O -0.54 -3.42 -3.40", "H -2.95 -5.13 -0.45"]}, "run_times": ["the ground state of a slab in VASP, in PBEsol and then r²SCAN and then HSE06, with its answer to a field (116 atoms): 782 s on 16 vCPUs (AMD EPYC).", "a core hole of a slab in VASP, in PBEsol and then r²SCAN and then HSE06, 4 runs (116 atoms): 509 to 542 s each on 16 vCPUs (AMD EPYC, Intel Xeon)."]}